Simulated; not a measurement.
{"formula": "Pr2(HPO3)3·H2O", "space_group": "P2_1/c", "property": "point defect", "of": {"defect": "H vacancy", "site": ["H", "4e", 0.1439, 0.7453, 0.3339]}, "method": {"name": "r²SCAN supercell at one k-point, searched from several starting structures in PBEsol, corrected for its size, and set against HSE06's band edges", "program": "VASP 6.6.1, with our DFT code for the band edges and the permittivity, and pydefect 0.10.1 for the correction", "known_error": "This sort of defect wasn't checked systematically, but donors' levels deeper than 0.1 eV were 0.4 eV from measured ones on average, and anion vacancies' 0.6 eV; formation energies were 0.5 eV off for Schottky and Frenkel pairs, nearly all in halides, and a like calculation of neutral oxygen vacancies was 0.8 eV off."}, "notes": ["Charges from +1 to −1 were calculated, in a supercell of 160 atoms whose images lie 12.6 Å apart. There, at one mean-value k-point, away from Γ, VASP relaxed seven defect structures with PBEsol, and then, with r²SCAN, the best at each charge that the defect held. A relaxation stops, often at its first step in the second functional, once it is predicted to gain under 4 meV more in the first or 8 meV in the second, and that gain is counted. One that runs out of steps may have up to 50 meV left. The size correction (after Kumagai and Oba) uses a static permittivity of 6.5 to 7.5 by axis. Of three sites it is on the one that is lowest at a charge of −1, by 0.04 and 0.22 eV in PBEsol. Its other charges were started only there, and on another site its levels may differ. Of the five sites that H has, only three were calculated.", "Aligned by the mean electrostatic potential, HSE06's valence-band top lies 0.79 eV below r²SCAN's, and its conduction-band bottom 0.37 eV above r²SCAN's, whose gap is 6.26 eV with the supercell's settings. The 4f electrons of Pr are held in the core, so any band edge, level or trapping that they would bring is left out. Unless it is said below, a deep level stays put while those edges move, so its depth changes by that edge's shift.", "The remaining notes are on the crystal's structure and ground state.", "Pr is calculated as trivalent, with its 4f electrons held in the core, so their moment and levels are left out. Its PAW file is pslibrary's, regenerated with an added f projector that was set by agreement with VASP.", "The gap in r²SCAN is usually too narrow, but the 4f levels that are left out, above all Pr's and Tb's, can really lie inside a wide gap, and make the real one narrower still."], "caution": "Some of these results are doubtful; see the notes after them.", "structure": {"cell": {"a": 9.634, "b": 8.048, "c": 13.611, "beta": 113.51}, "sites": [["Pr", "4e", 0.0903, 0.2129, 0.4619], ["Pr", "4e", 0.317, 0.0791, 0.2676], ["H", "4e", 0.1439, 0.7453, 0.3339], ["H", "4e", 0.2784, 0.0713, 0.8298], ["H", "4e", 0.3053, 0.7294, 0.5213], ["H", "4e", 0.3603, 0.0307, 0.7515], ["H", "4e", 0.5026, 0.6077, 0.4794], ["P", "4e", 0.0446, 0.6159, 0.3289], ["P", "4e", 0.2678, 0.6953, 0.1001], ["P", "4e", 0.4447, 0.2489, 0.0542], ["O", "4e", 0.0571, 0.1682, 0.1142], ["O", "4e", 0.0609, 0.0885, 0.2895], ["O", "4e", 0.1398, 0.0362, 0.8797], ["O", "4e", 0.1444, 0.5641, 0.0446], ["O", "4e", 0.1924, 0.6718, 0.6435], ["O", "4e", 0.3362, 0.1894, 0.1052], ["O", "4e", 0.3447, 0.1165, 0.7973], ["O", "4e", 0.3431, 0.1557, 0.4529], ["O", "4e", 0.4115, 0.6185, 0.181], ["O", "4e", 0.4179, 0.6597, 0.8707]], "relaxed_in": "r²SCAN", "starting_structure": "a measured one from the Crystallography Open Database"}, "values": {"host_band_gap_eV": 7.43, "stable_charges": [1, 0, -1], "transition_levels": [{"charges": "+1/0", "above_valence_band_eV": 2.69, "below_conduction_band_eV": 4.74}, {"charges": "0/-1", "above_valence_band_eV": 3.95, "below_conduction_band_eV": 3.48}], "formation_energy_with_fermi_level_at_valence_band_top_eV": {"+1": -0.94, "0": 1.75, "-1": 5.69}, "formation_energy_with_fermi_level_in_mid_gap_eV": 1.75, "growth_for_these_energies": {"chemical_potentials_from_elements_at_0_K_eV": {"H": 0.0}, "in_equilibrium_with": ["the phases into which the crystal would decompose, in its place", "solid PH₃ from our own calculations", "solid (H₃PO₄)₂·H₂O from the Materials Project", "solid PrPO₄ from the Materials Project"]}, "unpaired_electrons": {"+1": 0, "0": 1, "-1": 0}, "capture_of_a_carrier": {"charge_before": -1, "captures": "hole", "zero_phonon_line_eV": 3.95, "relaxation_energy_eV": 1.5, "mean_phonon_energy_meV": 85, "huang_rhys_factor": 17.5, "classical_barrier_to_nonradiative_capture_eV": 1.0, "emission_peak_if_radiative_eV": 2.45, "emission_width_at_300_K_eV": 0.87}}, "ground_state": {"method": "r²SCAN", "program": "our DFT code", "energy_above_hull_meV_per_atom": 29, "magnetic_order_without_4f_moments": "none"}, "notes_on_the_results": {"notes": ["At a charge of −1, its nearest P (at first 1.40 Å away) moves about 0.2 Å inwards. At a charge of 0, with one unpaired electron and 43% of the atoms' spin on one P, its nearest P (at first 1.40 Å away) moves by under 0.05 Å on average. At a charge of +1, its nearest P (at first 1.40 Å away) moves about 0.45 Å outwards.", "By these energies the crystal can't form from H₂ and O₂ at 1000 K and 1 bar (−0.71 eV for H and −1.10 eV for O), so, of the growths that its competing phases allow, the one that needs the least of those gases is taken, whether or not it is the best. These energies put the crystal 29 meV per atom above its competing phases of other formulas, which is within the functional's error, so it is taken as level with them, which narrows the chemical potentials' range or fixes them.", "At a charge of −1 the defect can capture a hole from the valence-band top, which frees 3.95 eV. The atoms then move, by 2.9 amu^½ Å in mass-weighted distance, and give 1.50 eV to phonons, so the emission peaks at 2.45 eV. Of that relaxation, 0.32 eV is the correction for the cell's size, mostly for the ions' polarisation beyond it. The motion and its forces are only those within the cell. By the forces that set off that motion, the phonons' mean energy is 85 meV, and so the Huang–Rhys factor is 18. That makes the band 0.84 eV wide at half its height in the cold, and 0.87 eV at 300 K. The two states' parabolas cross 1.0 eV up, which is the classical barrier to capture without light. Any error in HSE06's gap passes into these energies. Stiff modes rule the phonons' mean energy, so the Huang–Rhys factor is a lower bound. The hole is taken from its band's edge, though by this method it first traps itself in this crystal, by 0.99 eV, which would lower the zero-phonon line by as much. In our tests in GaN, this method's emission peaks were 0.15 to 0.9 eV too low.", "With the Fermi level less than 0.94 eV above the valence-band top, or less than 1.73 eV below the conduction-band bottom, its energy is below zero, so it would form until it had pushed the Fermi level back.", "HSE06 often makes so wide a gap too narrow, by a few tenths of an eV or, in the widest, by over 2 eV, so levels may lie further from one edge or both than is given, and one just inside the true gap may be missed. The edges' error also passes into the formation energies of charged states, and of those with a shallow or localised carrier."]}, "run_times": {"this_property": ["Our DFT code, r²SCAN single point (80 atoms, 12 k-points): 16 s on 16 vCPUs (Intel Xeon).", "Our DFT code, HSE06 single point with band energies (80 atoms, 9 k-points, bands at 2 k-points): 4.7 min on 32 vCPUs (Intel Xeon).", "Our DFT code, r²SCAN single point with band energies (80 atoms, 24 k-points, bands at 4 k-points): 43 s on 16 vCPUs (Intel Xeon).", "Our DFT code, r²SCAN DFPT Γ-point phonons, permittivity and Born charges with their ground state (80 atoms, 12 k-points): 75 min on 16 vCPUs (AMD EPYC).", "pydefect, finite-size charge corrections, 7 runs: 2 to 3 s each on 4 vCPUs (AMD EPYC), summing to 20 s.", "Its runs, timed or not, include those on the perfect crystal, and any on an element, but not those behind its hull of competing phases."]}}